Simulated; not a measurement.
{"formula": "InPuCl4", "space_group": "C2/c", "property": "magnetic ground state among collinear orders", "method": {"name": "r²SCAN+rVV10", "program": "dft", "known_error": "On compounds of Ce, Yb and the actinides in our tests, it told rightly whether a magnet has a net moment or is an antiferromagnet in 29 of 41, and gave moments to 30 of 43 that have no magnetic order."}, "notes": ["The moments are spins alone, and a site's is that within a sphere whose radius is about 0.4 of its atom's shortest bond.", "The values with spin–orbit coupling rest on a further run, with no atom moved and the spins started along c. All the others leave it out. A small change in an actinide's spin doesn't show that the coupling matters little.", "A partly filled 5f shell has several states in r²SCAN, and a calculation can end in one that is up to 0.1 eV per atom above the lowest, with another gap and another ranking of the magnetic orders.", "The moments on plutonium are the spins alone, without the orbital moment, which opposes the spin and is usually as large or larger. The real moments on plutonium, and their order, may be quite different, or they may vanish. With five 5f electrons plutonium's real moment is about 1 μB at most, and with six it is zero, so a larger spin here doesn't mean a larger real moment.", "r²SCAN puts the filled 5f levels of plutonium too high and the empty ones too low, so the real gap may be much wider than r²SCAN's, as it was by 1.5 to 2 eV in our tests of three dioxides.", "With spin–orbit coupling a gap in r²SCAN+rVV10 is usually too narrow, so it needn't be nearer the real one than the gap without."], "caution": "Some of these results are doubtful; see the notes after them.", "values": {"magnetic_order": "ferromagnetic", "kind_of_order_is_decided_in_this_method": false, "net_moment_μB_per_formula_unit": 5.0, "magnetisation_T": 0.32, "site_moments_μB": {"Pu": 4.69}, "with_spin_orbit": {"sizes_of_spin_moments_μB": {"Pu": 4.52}, "net_spin_moment_μB_per_formula_unit": 4.85}, "without_it_on_the_same_k_points": {"sizes_of_spin_moments_μB": {"Pu": 4.69}, "net_spin_moment_μB_per_formula_unit": 5.0}, "list_of_orders": [{"order": "parallel spins", "energy_meV_per_magnetic_atom": 0}, {"order": "spins opposed in none of the Pu–Pu pairs at 4.86 Å, none at 6.60 Å and all at 7.79 Å", "energy_meV_per_magnetic_atom": 0.0}, {"order": "spins opposed in half of the Pu–Pu pairs at 4.86 Å, all at 6.60 Å and none at 7.79 Å", "energy_meV_per_magnetic_atom": 2.0}, {"order": "spins opposed in half of the Pu–Pu pairs at 4.86 Å, all at 6.60 Å and half at 7.79 Å", "energy_meV_per_magnetic_atom": 2.5}, {"order": "spins opposed in all of the Pu–Pu pairs at 4.86 Å, none at 6.60 Å and none at 7.79 Å", "energy_meV_per_magnetic_atom": 4.2}]}, "structure": {"cell": {"a": 16.314, "b": 6.6, "c": 7.145, "beta": 108.56}, "sites": [["In", "4e", 0, 0.259, 0.25], ["Pu", "4c", 0.25, 0.25, 0], ["Cl", "8f", 0.0956, 0.0926, 0.9722], ["Cl", "8f", 0.1845, 0.4103, 0.6299]], "relaxed_in": "r²SCAN+rVV10", "starting_structure": "a calculated one from the Alexandria database"}, "ground_state": {"method": "r²SCAN+rVV10", "program": "dft", "energy_above_hull_meV_per_atom": 61}, "notes_on_the_results": {"notes": ["By their coarse meshes of k-points, the list's energies can be several meV off.", "The magnetic order is undecided, since the lowest states are too close to rank with confidence. One of them has opposed spins and no net moment, and the values are for another.", "This is the lowest state found from nine collinear starts. The list's distances and energies, per Pu, are from rougher runs with fewer k-points, on the structure relaxed from parallel spins. With the full k-points, and relaxed only where that promised a gain, the best other state lies 0.1 meV per Pu higher. In the rougher runs, an opposed order at +3.3 meV per Pu has a gap in r²SCAN+rVV10 that is 0.11 eV wider than parallel spins'. The list leaves out further states, from +3.3 up."]}}